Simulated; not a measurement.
{"formula": "Sr12Zn2Co6O25", "space_group": "C2/m", "property": "effective masses", "method": {"name": "r²SCAN+U without spin–orbit coupling or phonons, as the bare bands' conductivity masses, averaged over each edge's carriers at 300 K", "program": "The DFT code and BoltzTraP2 26.3.1", "known_error": "We have no test on magnets, whose masses depend strongly on the functional and the U."}, "notes": ["A carrier's mass is the harmonic mean over directions.", "The distance to the next band is the least at one k-point, among the states within 0.1 eV of the edge.", "The moments are held in their order, which a real crystal may have lost at 300 K. Another order, even of nearly the same energy, can halve or double a heavy mass.", "Values are capped at 50 mₑ. A heavier mass is only rough, and the interpolation's noise can make it far too light.", "The calculated cell is nearly 4 copies of a smaller one. That folds the bands, so the next band can be the same one, brought from another wavevector.", "These masses can depend strongly on the U, and with the same U two codes differed by a quarter in one of our tests. Real carriers in such a crystal may hop as small polarons, which are left out.", "The remaining notes are on the crystal's structure and ground state.", "In our tests on oxides, the gap in r²SCAN with a U missed measured ones by 0.5 eV on average, and was about as often too wide as too narrow.", "r²SCAN+U can choose the wrong magnetic order, or give one to a crystal that really has none."], "caution": "Some of these results are doubtful; see the notes after them.", "structure": {"cell": {"a": 10.941, "b": 10.942, "c": 10.344, "beta": 105.55}, "sites": [["Sr", "4g", 0, 0.241, 0], ["Sr", "4i", 0.1624, 0, 0.6387], ["Sr", "4i", 0.2408, 0, -0.001], ["Sr", "4i", 0.3436, 0, 0.3609], ["Sr", "8j", 0.0904, 0.2528, 0.3589], ["Zn", "4i", 0.4481, 0, 0.7989], ["Co", "4i", 0.0502, 0, 0.1945], ["Co", "8j", 0.1976, 0.2506, 0.7957], ["O", "2a", 0, 0, 0], ["O", "4i", 0.0949, 0, 0.3798], ["O", "4i", 0.4005, 0, 0.6044], ["O", "8j", 0.0844, 0.1301, 0.8165], ["O", "8j", 0.0904, 0.368, 0.8363], ["O", "8j", 0.1531, 0.2459, 0.6062], ["O", "8j", 0.1729, 0.3688, 0.1652], ["O", "8j", 0.1768, 0.1309, 0.1842]], "relaxed_in": "r²SCAN+U (U = 2.3 eV on Co)", "starting_structure": "a calculated one from the Materials Project"}, "values": {"electron_mass_mₑ": 2.6, "electron_masses_by_direction_mₑ": {"along b": 1.8, "along a": 1.8, "normal to the ab plane": "over 50"}, "electron_density_of_states_mass_mₑ": 3.3, "effective_density_of_conduction_states_at_300_K_per_cm3": 1.5e+20, "distance_to_the_next_conduction_band_of_its_spin_eV": 0.52, "hole_mass_mₑ": 1.1, "hole_masses_by_direction_mₑ": {"along a": 0.76, "along b": 0.76, "normal to the ab plane": 35}, "hole_density_of_states_mass_mₑ": 2.6, "effective_density_of_valence_states_at_300_K_per_cm3": 1e+20, "distance_to_the_next_valence_band_of_its_spin_eV": 0.03}, "ground_state": {"method": "r²SCAN+U", "program": "dft", "energy_above_hull_meV_per_atom": 27, "magnetic_order": "antiferromagnetic"}, "notes_on_the_results": {"notes": ["Electrons: 1.76 mₑ along b, 1.79 along a and 91 normal to the ab plane, with a harmonic mean of 2.64. Their density-of-states mass, with all bands and valleys, is 3.35 mₑ. At the edge's own wavevector, the next band of its spin lies 0.59 eV higher. Among the states within 0.1 eV of the edge, that vertical distance falls to about 0.52 eV.", "The gap of these bands, 0.62 eV, is well under HSE06's, 1.42, but HSE06 can overstate the gaps of such compounds, so either may be the nearer."]}, "run_times": {"this_property": ["r²SCAN+U single point with band energies, 9 runs (45 atoms, 75 k-points, spin-polarised): from 1.8 min (bands at 1 k-point) to 13 min (bands at 226 k-points) on 16 vCPUs, summing to 68 min.", "BoltzTraP2, band interpolation and Boltzmann transport (45 atoms, 18 bands, 518 irreducible k-points): 25 s on 4 vCPUs (AMD EPYC).", "Together these used 18 vCPU-hours."]}}